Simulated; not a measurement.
{"formula": "GeSe", "space_group": "P6_3mc", "property": "electronic permittivity and Born charges", "method": {"name": "HSE06 perturbation theory, with the ions held, on the structure from r²SCAN+rVV10", "program": "dft", "known_error": "In our tests of HSE06 on 19 crystals without moments, the electronic permittivity was typically 2% from the measured one, and at worst 35% too low."}, "notes": ["The structure's stability wasn't tested in HSE06."], "caution": "Some of these results are doubtful; see the notes after them.", "values": {"electronic_permittivity": null, "refractive_index": null, "principal_refractive_indices": null, "birefringence": null, "reflectance_below_the_gap": null, "electronic_polarisability_Å3_per_formula_unit": null, "electronic_permittivity_tensor": null, "born_charges_e": null}, "structure": {"cell": {"a": 3.753, "c": 15.551}, "sites": [["Ge", "2a", 0, 0, 0], ["Ge", "2b", "1/3", "2/3", 0.1247], ["Se", "2b", "1/3", "2/3", 0.414], ["Se", "2b", "1/3", "2/3", 0.7108]], "relaxed_in": "r²SCAN+rVV10", "starting_structure": "a calculated one from the Open Quantum Materials Database"}, "ground_state": {"method": "r²SCAN+rVV10", "program": "dft", "energy_above_hull_meV_per_atom": 0, "magnetic_order": "none"}, "notes_on_the_results": {"notes": ["The numbers that follow are only as calculated, and are too unsure to count as results. The response to a field didn't converge with the k-points of our usual mesh, and no finer one was run.", "Electronic permittivity ε∞, with the ions held: 17.25 in the plane of a and b and 8.08 along c, with a mean of 14.20. Well below the gap and above the vibrations, the mean gives a refractive index of 3.768, and the birefringence is 1.310, with the lower index for a field along c.", "Born charges in e, as means over directions: Ge1 +2.61 (principal values +0.22, +3.81 and +3.81), Ge2 +2.60 (principal values +0.21, +3.80 and +3.80), Se1 −2.58 (principal values −3.78, −3.78 and −0.19), Se2 −2.63 (principal values −3.83, −3.83 and −0.24).", "Where the gap without exact exchange is narrow or closed, as it is here, HSE06's electronic permittivity can be far off.", "The remaining notes are on the crystal's structure and ground state.", "In r²SCAN+rVV10, a gap as narrow as this crystal's is often half the real one, or less."]}, "run_times": {"this_property": ["HSE06 single point (8 atoms, 72 k-points): 32 s on 16 vCPUs (AMD EPYC).", "HSE06 DFPT permittivity and Born charges with their ground state (8 atoms, 72 k-points): 80 min on 32 vCPUs (AMD EPYC).", "Together these used 43 vCPU-hours."]}}